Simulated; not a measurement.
{"formula": "CuInTe2", "space_group": "I-42d", "property": "point defect", "of": {"defect": "Tm on In's site"}, "method": {"name": "HSE06 supercell at one k-point, with the atoms held where r²SCAN+rVV10 left them after a search in PBEsol, and corrected for its size, with the 4f electrons of Tm held in the core, as many as Tm³⁺ has", "program": "VASP 6.6.1, with our DFT code for the band gap and the permittivities, and pydefect 0.10.1 for the correction", "known_error": "This sort of defect wasn't checked systematically, but donors' levels deeper than 0.1 eV were 0.3 eV from measured ones on average, and anion vacancies' 0.5 eV; any level at which the 4f shell of Tm gains or loses an electron is missing, and so is any charge that needs one."}, "notes": ["Charges from +2 to −2 were calculated, in a supercell of 48 atoms whose images lie 11.6 Å apart. There, at one mean-value k-point, away from Γ, VASP relaxed twelve defect structures with PBEsol, and then, with r²SCAN+rVV10, the best at each charge that the defect held. A relaxation stops, often at its first step in the second functional, once it is predicted to gain under 4 meV more in the first or 8 meV in the second, and that gain is counted. One that runs out of steps may have up to 50 meV left. The size correction (after Kumagai and Oba) uses a static permittivity of 12.0 to 12.4 by axis, from our DFT code's perturbation theory with r²SCAN. That functional gives this crystal a direct gap of only 0.48 eV, so the permittivity is a rough one, from a coarse k-mesh that avoids the points of high symmetry.", "The 4f electrons of Tm are held in the core, so any band edge, level or trapping that they would bring is left out.", "An electron that might trap itself beside it wasn't sought. Only the nearest neighbours are listed, so longer bonds may be left out.", "The remaining notes are on the crystal's structure and ground state.", "The ground state's two gaps alone don't show whether spin–orbit coupling has inverted the bands.", "r²SCAN+rVV10 puts Cu's and Ag's filled d levels too high, so such a compound's gap is typically 0.6 to 1.1 eV too narrow, and can close.", "With spin–orbit coupling a gap in r²SCAN+rVV10 is usually too narrow, unless the bands are inverted, so it needn't be nearer the real one than the gap without."], "structure": {"cell": {"a": 6.197, "c": 12.416}, "sites": [["Cu", "4a", 0, 0, 0], ["In", "4b", 0, 0, 0.5], ["Te", "8d", 0.2157, 0.25, 0.125]], "relaxed_in": "r²SCAN+rVV10", "starting_structure": "a measured one from the Crystallography Open Database"}, "values": {"host_band_gap_eV": 1.02, "stable_charges": [0], "transition_levels": []}, "ground_state": {"method": "r²SCAN+rVV10", "program": "our DFT code", "energy_above_hull_meV_per_atom": 0, "magnetic_order": "none"}, "notes_on_the_results": {"notes": ["VASP then ran HSE06 on one of the defect's structures and on the perfect cell, with the atoms held. Those are the states that were stable in r²SCAN or might become so, and the hybrid hasn't tested any other charge. The valence-band top is the perfect cell's highest level, moved by r²SCAN's step from its k-point to the true top, and the gap of 1.0 eV is HSE06's by our DFT code. These values leave out spin–orbit coupling, which narrows the ground state's gap by 0.18 eV.", "The defect is neutral at every Fermi level, with no level found in the gap. No positive state was found to be stable in the gap. No negative state was found to be stable in the gap.", "Counting from the valence-band top, the study from r²SCAN+rVV10's energies, in the same gap, has no level in the gap.", "At a charge of 0, it has 4 Te at 2.91 Å, where In had 4 Te at 2.81 Å."]}, "run_times": {"this_property": ["Our DFT code, r²SCAN single point, 2 runs (8 atoms): 7 s (36 k-points) and 10 s (144 k-points) on 4 vCPUs (AMD EPYC).", "Our DFT code, r²SCAN single point with band energies, 3 runs (8 atoms): from 9 s (75 k-points, bands at 4 k-points) to 18 s (5×5×5 k-mesh, bands at 61 k-points) on 4 vCPUs (AMD EPYC), summing to 38 s.", "Our DFT code, HSE06 single point with band energies (8 atoms, 75 k-points, bands at 1 k-point): 62 s on 16 vCPUs (AMD EPYC).", "Our DFT code, r²SCAN DFPT permittivity and Born charges with their ground state (8 atoms, 32 k-points): 6.4 min on 4 vCPUs (AMD EPYC).", "Our DFT code, r²SCAN DFPT Γ-point phonons with their ground state (8 atoms, 32 k-points): 18 min on 4 vCPUs (AMD EPYC).", "pydefect, finite-size charge corrections, 11 runs: 2 s each on 4 vCPUs (AMD EPYC), summing to 22 s.", "Its runs, timed or not, include those on the perfect crystal, and the semilocal search for the defect's structures."]}}